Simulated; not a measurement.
{"formula": "BaLaMnS4", "space_group": "Cmcm", "property": "magnetic ground state among collinear orders", "method": {"name": "r²SCAN", "program": "dft", "known_error": "On metals of V to Ni other than oxides and halides in our tests, it told rightly whether a magnet has a net moment or is an antiferromagnet in 82 of 96, made strong magnets' net moments 14% too large on average, and gave moments to 13 of 22 that have no magnetic order. Its competing phases and elements may have used any of our builds. Put on one zero, their energies agreed within 0.13 meV per atom in nine of ten, but about one magnetic run in fifty ended in another state."}, "notes": ["The moments are spins alone, and a site's is that within a sphere whose radius is about 0.4 of its atom's shortest bond.", "The polarisation is averaged over about 0.1 eV.", "Without a U, r²SCAN can turn an insulating sulfide or selenide with moments into a metal, as r²SCAN did GaV₄S₈ in our tests, though most such metals had no gap in HSE06 either.", "r²SCAN can give a metal moments that are too large, or that the real one lacks, and can choose the wrong order."], "caution": "Some of these results are doubtful; see the notes after them.", "structure": {"cell": {"a": 6.584, "b": 15.233, "c": 6.623}, "sites": [["Ba", "4c", 0, 0.1067, 0.25], ["La", "4c", 0, 0.3829, 0.25], ["Mn", "4c", 0, 0.7529, 0.25], ["S", "4c", 0, 0.5715, 0.25], ["S", "4c", 0, 0.9097, 0.25], ["S", "8d", 0.25, 0.25, 0]], "relaxed_in": "r²SCAN", "starting_structure": "a calculated one from the Alexandria database"}, "values": {"magnetic_order": "ferromagnetic", "kind_of_order_is_decided_in_this_method": true, "net_moment_μB_per_formula_unit": 4.0, "magnetisation_T": 0.28, "site_moments_μB": {"Mn": 3.62}, "spin_polarisation_at_fermi_level_percent": 100, "whole_band_gap_of_the_insulating_spin_eV": 1.08, "list_of_orders": [{"order": "parallel spins", "energy_meV_per_magnetic_atom": 0}, {"order": "spins opposed in none of the Mn–Mn pairs at 4.67 Å and all at 8.22 Å", "energy_meV_per_magnetic_atom": 10.0}, {"order": "spins opposed in 1/4 of the Mn–Mn pairs at 4.67 Å and 1/4 at 8.22 Å", "energy_meV_per_magnetic_atom": 27}, {"order": "spins opposed in half of the Mn–Mn pairs at 4.67 Å and none at 8.22 Å", "energy_meV_per_magnetic_atom": 57}, {"order": "spins opposed in all of the Mn–Mn pairs at 4.67 Å and none at 8.22 Å", "energy_meV_per_magnetic_atom": 272}]}, "ground_state": {"method": "r²SCAN", "program": "dft", "energy_above_hull_meV_per_atom": 68}, "notes_on_the_results": {"notes": ["By their coarse meshes of k-points, the list's energies can be several meV off.", "The pairs that S bridges at over 140° are Mn–S–Mn at 4.67 Å (180°).", "This is the lowest state found from nine collinear starts. The list's distances and energies, per Mn, are from rougher runs with fewer k-points, on the structure relaxed from parallel spins. With the full k-points, and relaxed only where that promised a gain, the best other state lies 9.3 meV per Mn higher. The list leaves out further states, from +58 up.", "It is a half-metal, with its gap in the minority spin."]}}